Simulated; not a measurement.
{"formula": "C5H8AgBrN2", "space_group": "C2/m", "property": "effective masses", "method": {"name": "r²SCAN+rVV10 without spin–orbit coupling or phonons, as the bare bands' conductivity masses, averaged over each edge's carriers at 300 K", "program": "The DFT code and BoltzTraP2 26.3.1", "known_error": "In our tests against HSE06 with spin–orbit coupling, r²SCAN's mean masses were 8% off for the electrons of 12 semiconductors and 13% off for the holes of nine, which were mostly too light."}, "notes": ["A carrier's mass is the harmonic mean over directions.", "The distance to the next band is the least at one k-point, among the states within 0.1 eV of the edge.", "Coordinates of k are in the reciprocal axes of the conventional cell.", "The remaining notes are on the crystal's structure and ground state.", "r²SCAN+rVV10 puts Cu's and Ag's filled d levels too high, so such a compound's gap is typically 0.6 to 1.1 eV too narrow, and can close."], "values": {"electron_mass_mₑ": 2.4, "electron_masses_by_direction_mₑ": {"at 2° from c": 1.3, "along b": 2.3, "at 2° from the normal to the bc plane": 20}, "electron_density_of_states_mass_mₑ": 4.2, "effective_density_of_conduction_states_at_300_K_per_cm3": 2.2e+20, "conduction_bottom_at": "near k = (0, 0.55, 0)", "distance_to_the_next_conduction_band_eV": 1.29, "hole_mass_mₑ": 1.3, "hole_masses_by_direction_mₑ": {"along b": 0.55, "at 18° from [10−1]": 2.5, "at 18° from [101]": 8.8}, "hole_density_of_states_mass_mₑ": 2.2, "effective_density_of_valence_states_at_300_K_per_cm3": 8.3e+19, "valence_top_at": "zone-boundary point k = (1, 0, −0.5)", "distance_to_the_next_valence_band_eV": 0.75}, "structure": {"cell": {"a": 15.533, "b": 6.142, "c": 8.185, "beta": 109.84}, "sites": [["Ag", "2a", 0, 0, 0], ["Ag", "2b", 0, 0.5, 0], ["C", "4i", 0.1022, 0, 0.6791], ["C", "4i", 0.1329, 0, -0.0033], ["C", "4i", 0.2117, 0, 0.3149], ["C", "4i", 0.2566, 0, 0.9122], ["C", "4i", 0.2871, 0, 0.0885], ["N", "4i", 0.1625, 0, 0.8593], ["N", "4i", 0.2105, 0, 0.1368], ["H", "4i", 0.1438, 0, 0.5957], ["H", "4i", 0.2825, 0, 0.4024], ["H", "4i", 0.2936, 0, 0.8219], ["H", "4i", 0.3557, 0, 0.1817], ["H", "8j", 0.0591, 0.1452, 0.6529], ["H", "8j", 0.1765, 0.1448, 0.3377], ["Br", "4i", 0.4436, 0, 0.6776]], "relaxed_in": "r²SCAN+rVV10", "starting_structure": "a measured one from the Crystallography Open Database"}, "ground_state": {"method": "r²SCAN+rVV10", "program": "dft", "energy_above_hull_meV_per_atom": 223, "magnetic_order": "none"}, "notes_on_the_results": {"notes": ["The remaining notes are on the crystal's structure and ground state.", "Its volume ends 6% smaller than in the measured structure from which it began. The calculation leaves out thermal and zero-point expansion."]}, "run_times": {"this_property": ["r²SCAN+rVV10 single point with band energies, 6 runs (34 atoms, 36 k-points): from 6 s (bands at 1 k-point) to 30 s (bands at 320 k-points) on 16 vCPUs (AMD EPYC), summing to 1.7 min.", "BoltzTraP2, band interpolation and Boltzmann transport (34 atoms, 2 bands, 564 irreducible k-points): 5 s on 4 vCPUs (AMD EPYC).", "Together these used 27 vCPU-minutes."]}}